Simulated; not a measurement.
{"material": "amorphous SiO₂/largely crystalline HfO₂ with an oxide layer of 75% In and 25% Ge", "family": "dipole layers between amorphous silica and largely crystalline hafnia", "design": {"dopant": "Ge", "codopant": "In", "share": 75}, "added_cations_1e14_per_cm2": {"Ge": 1.81, "In": 5.44}, "method": "Learned potentials made this structure. NEP89 quenched the two films, and PET-MAD relaxed them, and then, with every mass set to 25 u, melted the middle of the stack at 5000 K, held it at 3200 K for 4.5 ps, cooled it to 1400 K in 9 ps and then to 100 K, and relaxed it. r²SCAN at 500 eV (PAW, Γ point, dipole correction) then relaxed it for up to 12 steps, towards 0.12 eV/Å. Atoms tagged 0 stayed where the potentials put them, and those tagged 2 moved as one body. The undoped stacks' and crystalline oxides' values were calculated beforehand in the DFT code, with the same PAW files. A threshold shift is the vacuum step of a blank, which is the same stack with a layer of HfO₂, less this stack's.", "check_against_measurements": "This method missed its check: for six elements, differences between mean shifts were 0.32 V off, where 0.25 was allowed and predicting no change gives 0.44. That supports a large change's direction, and not its size. The other quantities are unchecked. No measured shift was compared for Ge. No measured shift was compared for In.", "limits": "There is no silicon channel, gate metal or fixed charge, and the layer was put at the interface by hand. The potentials have no explicit long-range electrostatics. PET-MAD's energies favour large dipoles more than r²SCAN's do, so it probably exaggerates differences between layers. The slab's free faces can set its gap. The melt's height is fixed by an assumed volume for each oxide, which the added thickness mostly repeats.", "note": "This is one small glass. Its step scatters from glass to glass by 0.6 to 1.2 V, depending on the layer, so only the mean of many is a prediction. A state's shares are as the DFT code divides it among the atoms, and another division would give other shares.", "zero_of_the_shifts": "The blank only adds HfO₂ to HfO₂, which should shift nothing, yet its vacuum step lies 0.26 ± 0.05 V from that of the stack with no layer, for an unknown cause. So the zero of these shifts is unsure by about that much, and those from the blank were mostly more negative than the measured ones. This layer's mean shift is negative from the blank and positive from the stack with no layer, so the calculation doesn't show which way it moves a threshold.", "threshold_shift_of_all_cells_V": {"mean": -0.143, "standard_error": 0.076, "cells": 127, "mean_from_the_stack_with_no_layer": 0.118}, "r2SCAN": {"vacuum_step_hafnia_less_silica_eV": -2.542, "slab_gap_eV": 3.102, "highest_filled_state_shares": {"Si": 0.01, "O": 0.95, "Hf": 0.02, "Ge": 0.0, "In": 0.02}, "lowest_empty_state_shares": {"Si": 0.03, "O": 0.56, "Hf": 0.05, "Ge": 0.04, "In": 0.32}, "threshold_shift_V": 0.61, "largest_force_left_eV_per_angstrom": 0.092, "dopants": {"Ge": {"effective_coordination_number": 3.93, "oxygen_bond_angstrom": 1.764, "share_of_its_oxygens_on_Si": 0.12, "share_of_its_oxygens_on_Hf": 0.5}, "In": {"effective_coordination_number": 4.28, "oxygen_bond_angstrom": 2.107, "share_of_its_oxygens_on_Si": 0.35, "share_of_its_oxygens_on_Hf": 0.57}}, "Si_O_Si_bridges": 40, "oxygens_on_one_Si": 16, "O_O_bonds": 0}, "structure_from_the_learned_potentials": {"cell_angstrom": [10.5, 10.5, 29.0], "elements": "Si O O O O Si Si O O O Si O Si O O Si Si O Si Si O O O O O O O Si O O Si O O O O O O O Si O Si Si O O Si O Si O O O O Si O O O O Si O O O Si O O Si O O Si O O Si Si Si O Hf Hf O O O O O O O O Hf O Hf O O O O O Hf O Hf O Hf O O O O O Hf Hf O O Hf Hf O O O O O Hf Hf O O O O Hf Hf O O O O Hf Hf O O O O Hf Hf O O Hf Hf O Hf Hf O O O Hf O O Ge O Ge In O O O O O O In O In In In O O O O In", "tags": "000001011011011100101010101100101100001101100101011011011110000110100100221222121111112221212121122121112212111222111122122112111222222112212211111111111111111111111", "positions_angstrom": [[2.89, 8.423, 5.795], [7.888, 6.806, 6.144], [8.286, 2.009, 7.122], [9.665, 8.575, 5.647], [4.387, 8.602, 5.22], [0.553, 0.492, 14.951], [6.776, 9.222, 8.677], [4.22, 3.435, 9.856], [0.789, 4.612, 12.919], [8.072, 8.752, 7.813], [1.599, 1.965, 19.154], [10.112, 5.942, 10.928], [1.938, 3.24, 6.862], [7.22, 0.016, 9.538], [4.614, 9.627, 16.595], [9.138, 5.091, 9.896], [1.843, 8.073, 8.336], [3.144, 2.26, 6.383], [9.215, 1.343, 12.519], [1.388, 6.0, 6.337], [6.139, 1.99, 10.633], [4.971, 0.527, 5.63], [6.76, 1.159, 18.091], [1.742, 9.541, 5.438], [10.02, 6.988, 13.422], [8.966, 5.626, 8.332], [7.686, 4.948, 10.607], [0.166, 4.935, 16.681], [0.643, 9.047, 7.795], [0.4, 2.81, 6.558], [0.142, 2.276, 9.958], [2.182, 4.626, 6.1], [4.248, 7.402, 11.237], [0.663, 2.018, 15.433], [7.006, 9.18, 5.385], [5.868, 2.868, 6.074], [1.496, 6.551, 7.869], [10.315, 5.756, 6.04], [2.754, 6.892, 10.911], [6.34, 8.105, 9.809], [8.16, 8.385, 6.219], [6.684, 0.47, 11.01], [6.886, 9.315, 14.842], [10.125, 0.452, 6.168], [8.85, 5.644, 6.708], [1.623, 2.719, 10.62], [0.329, 9.528, 6.258], [2.148, 8.02, 9.891], [4.987, 1.571, 8.134], [9.814, 3.628, 9.68], [1.806, 6.915, 12.21], [9.874, 1.693, 7.139], [9.992, 1.403, 11.123], [5.572, 9.872, 11.487], [2.157, 7.042, 5.36], [6.417, 7.583, 12.611], [5.669, 8.214, 11.32], [2.65, 5.356, 10.334], [7.816, 0.564, 12.164], [5.635, 9.435, 7.55], [4.702, 1.822, 6.541], [6.578, 3.609, 8.436], [3.113, 8.473, 7.412], [0.394, 6.078, 12.397], [2.184, 7.737, 16.142], [1.97, 3.516, 8.447], [2.636, 3.794, 9.887], [10.328, 1.296, 8.624], [8.047, 4.34, 6.244], [5.506, 2.652, 9.26], [7.188, 3.207, 6.966], [5.518, 9.542, 5.937], [3.419, 2.119, 21.952], [10.418, 0.649, 23.345], [1.583, 7.658, 18.394], [6.914, 2.119, 21.957], [5.163, 4.606, 23.722], [5.169, 7.048, 23.773], [5.076, 8.922, 19.839], [5.17, 9.856, 23.718], [4.248, 4.562, 14.948], [5.265, 6.14, 20.158], [8.58, 8.822, 20.1], [3.436, 10.291, 19.694], [0.066, 6.4, 17.467], [10.385, 4.894, 19.713], [10.415, 4.647, 21.765], [10.413, 7.37, 21.96], [10.424, 9.898, 21.761], [8.631, 0.827, 19.69], [1.671, 9.853, 23.716], [3.619, 5.737, 16.338], [3.416, 4.648, 21.767], [3.673, 5.214, 19.687], [10.416, 2.122, 21.959], [6.939, 5.097, 19.65], [1.701, 8.695, 20.147], [3.417, 7.368, 21.962], [8.664, 4.606, 23.721], [6.95, 3.666, 18.21], [6.921, 7.366, 21.954], [8.597, 2.335, 18.267], [8.57, 7.616, 18.116], [6.242, 2.852, 13.761], [1.671, 1.795, 23.769], [3.419, 0.649, 23.344], [5.124, 2.491, 18.315], [8.662, 7.051, 23.78], [7.163, 9.15, 17.911], [5.084, 3.592, 20.073], [6.851, 6.525, 18.196], [3.423, 9.893, 21.762], [6.917, 5.9, 23.349], [8.665, 3.236, 22.247], [4.092, 4.384, 17.816], [10.233, 0.55, 13.51], [0.197, 1.47, 18.462], [10.155, 3.938, 17.891], [6.916, 0.651, 23.348], [8.666, 8.486, 22.245], [1.65, 0.746, 20.261], [1.664, 4.603, 23.721], [8.67, 9.859, 23.713], [3.533, 6.853, 18.201], [6.815, 7.362, 14.603], [1.666, 8.484, 22.245], [10.336, 8.779, 18.254], [8.757, 3.539, 20.089], [9.755, 4.752, 15.424], [5.164, 1.8, 23.775], [5.166, 3.238, 22.247], [5.17, 8.484, 22.246], [1.66, 7.045, 23.775], [6.917, 9.896, 21.764], [10.412, 5.899, 23.35], [6.862, 10.225, 19.634], [1.54, 3.38, 19.976], [1.667, 3.237, 22.245], [3.414, 5.898, 23.352], [1.626, 5.977, 19.639], [8.664, 1.799, 23.774], [6.918, 4.644, 21.766], [10.325, 10.168, 19.699], [8.272, 1.962, 16.256], [5.215, 6.963, 15.844], [2.906, 9.428, 16.23], [8.432, 7.397, 16.051], [4.717, 2.892, 14.637], [5.356, 7.956, 17.835], [7.32, 5.325, 14.101], [10.261, 9.856, 15.79], [8.836, 6.129, 19.62], [1.722, 4.813, 16.169], [3.288, 2.341, 13.858], [5.085, 0.938, 19.79], [8.153, 3.558, 14.975], [3.057, 1.749, 18.456], [1.612, 3.449, 14.308], [7.175, 4.187, 12.358], [6.661, 0.348, 16.088], [8.81, 2.838, 13.054], [2.46, 9.57, 17.974], [2.139, 10.36, 14.976], [5.194, 2.061, 16.162], [10.261, 7.932, 15.161]]}, "structure_after_r2SCAN": {"cell_angstrom": [10.5, 10.5, 29.0], "elements": "Si O O O O Si Si O O O Si O Si O O Si Si O Si Si O O O O O O O Si O O Si O O O O O O O Si O Si Si O O Si O Si O O O O Si O O O O Si O O O Si O O Si O O Si O O Si Si Si O Hf Hf O O O O O O O O Hf O Hf O O O O O Hf O Hf O Hf O O O O O Hf Hf O O Hf Hf O O O O O Hf Hf O O O O Hf Hf O O O O Hf Hf O O O O Hf Hf O O Hf Hf O Hf Hf O O O Hf O O Ge O Ge In O O O O O O In O In In In O O O O In", "tags": "000001011011011100101010101100101100001101100101011011011110000110100100221222121111112221212121122121112212111222111122122112111222222112212211111111111111111111111", "positions_angstrom": [[2.89, 8.423, 5.795], [7.888, 6.806, 6.144], [8.286, 2.009, 7.122], [9.665, 8.575, 5.647], [4.387, 8.602, 5.22], [0.242, 0.493, 14.844], [6.776, 9.222, 8.677], [4.189, 3.44, 9.863], [0.519, 4.632, 12.784], [8.072, 8.752, 7.813], [1.074, 1.812, 18.81], [10.047, 6.045, 10.797], [1.938, 3.24, 6.862], [7.158, 0.034, 9.525], [4.146, 9.432, 16.352], [9.08, 5.105, 9.87], [1.843, 8.073, 8.336], [3.144, 2.26, 6.383], [9.001, 1.327, 12.418], [1.388, 6.0, 6.337], [6.105, 2.021, 10.622], [4.971, 0.527, 5.63], [6.253, 0.997, 17.771], [1.742, 9.541, 5.438], [9.797, 7.041, 13.26], [8.966, 5.626, 8.332], [7.629, 4.985, 10.572], [-0.323, 4.762, 16.405], [0.643, 9.047, 7.795], [0.4, 2.81, 6.558], [0.073, 2.283, 9.949], [2.182, 4.626, 6.1], [4.151, 7.381, 11.22], [0.413, 2.012, 15.332], [7.006, 9.18, 5.385], [5.868, 2.868, 6.074], [1.496, 6.551, 7.869], [10.315, 5.756, 6.04], [2.651, 6.874, 10.92], [6.287, 8.093, 9.76], [8.16, 8.385, 6.219], [6.548, 0.447, 10.969], [6.428, 9.156, 14.644], [10.125, 0.452, 6.168], [8.85, 5.644, 6.708], [1.558, 2.7, 10.619], [0.329, 9.528, 6.258], [2.083, 8.011, 9.898], [4.987, 1.571, 8.134], [9.769, 3.645, 9.68], [1.681, 6.907, 12.204], [9.874, 1.693, 7.139], [9.827, 1.427, 11.063], [5.406, 9.862, 11.386], [2.157, 7.042, 5.36], [6.349, 7.543, 12.459], [5.562, 8.202, 11.228], [2.588, 5.325, 10.379], [7.653, 0.463, 12.134], [5.635, 9.435, 7.55], [4.702, 1.822, 6.541], [6.578, 3.609, 8.436], [3.113, 8.473, 7.412], [0.22, 6.128, 12.297], [1.614, 7.64, 15.862], [1.97, 3.516, 8.447], [2.587, 3.775, 9.901], [10.328, 1.296, 8.624], [8.047, 4.34, 6.244], [5.473, 2.675, 9.23], [7.188, 3.207, 6.966], [5.518, 9.542, 5.937], [2.874, 1.976, 21.609], [9.873, 0.505, 23.002], [1.081, 7.478, 18.121], [6.37, 1.975, 21.614], [4.619, 4.463, 23.379], [4.625, 6.904, 23.43], [4.541, 8.771, 19.543], [4.626, 9.712, 23.376], [3.654, 4.322, 14.611], [4.752, 6.0, 19.782], [8.071, 8.664, 19.773], [2.93, 10.169, 19.378], [-0.432, 6.13, 17.368], [9.875, 4.774, 19.351], [9.871, 4.503, 21.422], [9.868, 7.227, 21.617], [9.879, 9.754, 21.418], [8.116, 0.66, 19.379], [1.126, 9.709, 23.373], [3.156, 5.565, 16.006], [2.871, 4.504, 21.424], [3.158, 5.058, 19.356], [9.872, 1.978, 21.616], [6.423, 4.918, 19.302], [1.137, 8.565, 19.829], [2.872, 7.224, 21.62], [8.12, 4.463, 23.378], [6.435, 3.498, 17.856], [6.376, 7.222, 21.611], [8.105, 2.162, 17.966], [8.067, 7.456, 17.873], [5.836, 2.702, 13.474], [1.126, 1.651, 23.426], [2.874, 0.505, 23.001], [4.616, 2.343, 17.964], [8.118, 6.907, 23.437], [6.65, 8.96, 17.642], [4.556, 3.442, 19.738], [6.367, 6.315, 17.813], [2.878, 9.749, 21.419], [6.372, 5.757, 23.006], [8.12, 3.093, 21.904], [3.623, 4.231, 17.481], [10.015, 0.543, 13.388], [-0.319, 1.278, 18.133], [9.644, 3.721, 17.576], [6.371, 0.507, 23.005], [8.121, 8.343, 21.902], [1.134, 0.612, 19.939], [1.119, 4.459, 23.378], [8.126, 9.716, 23.37], [3.004, 6.68, 17.872], [6.47, 7.201, 14.425], [1.121, 8.34, 21.902], [9.834, 8.588, 17.931], [8.219, 3.396, 19.75], [9.246, 4.674, 15.162], [4.62, 1.656, 23.432], [4.621, 3.095, 21.904], [4.625, 8.341, 21.903], [1.116, 6.902, 23.432], [6.372, 9.753, 21.421], [9.867, 5.755, 23.008], [6.344, 10.08, 19.308], [0.991, 3.226, 19.629], [1.123, 3.093, 21.902], [2.869, 5.755, 23.009], [1.144, 5.837, 19.422], [8.12, 1.656, 23.431], [6.373, 4.5, 21.423], [9.831, 10.006, 19.358], [7.803, 1.8, 15.965], [4.75, 6.77, 15.545], [2.45, 9.279, 15.987], [8.098, 7.314, 15.798], [4.275, 2.688, 14.259], [4.852, 7.754, 17.561], [6.824, 5.174, 13.892], [9.885, 9.907, 15.676], [8.281, 5.969, 19.365], [1.237, 4.72, 15.931], [2.885, 2.12, 13.425], [4.576, 0.801, 19.456], [7.653, 3.456, 14.795], [2.539, 1.612, 18.126], [1.314, 3.334, 14.04], [6.876, 4.018, 12.112], [6.167, 0.232, 15.779], [8.507, 2.796, 12.926], [1.961, 9.412, 17.706], [1.772, 10.29, 14.767], [4.697, 1.902, 15.829], [9.917, 8.007, 14.979]]}, "run_times": ["melt and quench of 2 cells with the learned potential PET-MAD, 64 runs (165 atoms): 2,403 to 6,592 s each on 4 vCPUs (AMD EPYC, Intel Xeon).", "r²SCAN relaxation, 128 runs (165 atoms): 144 to 1,420 s each on 16 vCPUs (AMD EPYC, Intel Xeon).", "HSE06 single point, 4 runs (165 atoms): 436 to 690 s each on 16 vCPUs (AMD EPYC, Intel Xeon)."]}